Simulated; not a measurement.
{"formula": "Sr2FeSnO6", "space_group": "Fm-3m", "property": "Bader charges", "method": {"name": "r²SCAN+U (U = 2.5 eV on Fe), with Bader's analysis of the density", "program": "our DFT code", "known_error": "In our tests on over 100 crystals, our DFT code's and VASP's mean charges of an element differed by 0.01 e in the median, and by about 0.3 e at most, in perchlorates, where our DFT code's match a calculation with all the electrons."}, "notes": ["A Bader charge is not an oxidation state: in a salt it's usually smaller, and in an alloy it also counts how the atoms share the space.", "Our own script averages the atoms' charges, and gives any maximum of the density on a bond between two like atoms of a non-metal or metalloid to those atoms.", "Electrons between the atoms, as in an electride, count as an atom's unless the density has a maximum there.", "The values leave out spin–orbit coupling.", "The remaining notes are on the crystal's structure and ground state.", "r²SCAN+U can choose the wrong magnetic order, or give one to a crystal that really has none."], "caution": "The crystal's structure or ground state is in some doubt; see the notes after the results.", "structure": {"cell": {"a": 7.924}, "sites": [["Sr", "8c", 0.25, 0.25, 0.25], ["Fe", "4a", 0, 0, 0], ["Sn", "4b", 0.5, 0.5, 0.5], ["O", "24e", 0.2439, 0, 0]], "relaxed_in": "r²SCAN+U (U = 2.5 eV on Fe)", "starting_structure": "a calculated one from the Alexandria database"}, "values": {"mean_charges_e": {"Sr": 1.64, "Fe": 2.01, "Sn": 2.56, "O": -1.31}, "mean_basin_volumes_Å3": {"Sr": 15.9, "Fe": 6.7, "Sn": 9.2, "O": 12.8}}, "ground_state": {"method": "r²SCAN+U", "program": "our DFT code", "energy_above_hull_meV_per_atom": 61, "magnetic_order": "ferromagnetic"}, "notes_on_the_results": {"notes": ["The remaining notes are on the crystal's structure and ground state.", "Another structure of this formula, one from the Materials Project in space group Cmmm, lies 20 meV per atom below the crystal.", "The Fe ions lie on a symmetry axis and, by a rough count from the net moment, may have their d level partly filled, and no run started from a Jahn–Teller distortion that alternates from ion to ion. So r²SCAN+U could have missed a gap that needs such a distortion, or an order of the orbitals or charges.", "The crystal comes out as a metal with its U, which suits insulators: a U favours moments, and an order of charges or orbitals that would open a gap can be missed."]}, "run_times": {"this_property": ["Our DFT code, r²SCAN+U single point with Bader charges (10 atoms, 9×9×9 k-mesh, spin-polarised): 25 s on 4 vCPUs (AMD EPYC)."]}}